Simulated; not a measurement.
{"property": "adsorption energy", "adsorbate": "SiI4", "adsorbate_name": "silicon tetraiodide", "adsorbate_formula": "I4Si", "surface": "bare cubic TaN(100), distorted", "series": ["Adsorption of the compounds SiX4 on bare cubic TaN(100), distorted, changing the ligands", "Adsorption of the compounds MI4 on bare cubic TaN(100), distorted, changing the central atom M"], "definition": "The energy of the slab with one adsorbate, less those of the relaxed clean slab and the free adsorbate, so that a negative one means binding. It has no zero-point, thermal or spin–orbit term.", "method": "Plane-wave PAW DFT, with a dipole correction and Gaussian smearing of 0.2 eV, extrapolated to none. r²SCAN+rVV10 relaxed the slabs at a cutoff of 570 eV with a Γ-centred 3×3 mesh. rev-vdW-DF2 and vdW-DF2 each relaxed the lowest structure and its references again, with no search of its own (so a looser form may be lower in it) and with the slab scaled to its own lattice, at 510 eV (570 for vdW-DF2). The free adsorbate is in a box, at Γ with 0.01 eV of smearing. The DFT code's cutoffs are the middle of a smooth edge, and its single points have its search for lower electronic states. The slab's runs have no spin.", "slab": "The slab was cut from the bulk crystal, with 3 atomic layers. The lowest is held at the bulk's places. The best arrangements from annealing with the learned potential PET-MAD-S were at most 0.01 eV lower in DFT. Its cell has 48 Ta and 48 N, and one adsorbate on one side, which is 0.65 per nm².", "search": "The learned potential PET-MAD with D3 and another learned potential proposed poses from 208 starts and 48 further moves. DFT took a few steps in 14 trials, and went on to relax 2. The search was for the whole molecule, and didn't look for its reactions, whose products may lie much lower. Starts were put in contact, so a barrier may lie between the gas and a structure here.", "known_errors": "Against 5 measured energies of small molecules on RuO₂, IrO₂ and TiN, r²SCAN+rVV10 failed our check. It missed them by 0.47 eV on average (41% of their mean), mostly binding too strongly. The other methods' errors in the energies were 31% in rev-vdW-DF2, 17% in vdW-DF2 and 36% in RPBE. None of those adsorbates had I or Si. Against the RPA on its own structures, on Cu, Ru, Mo and TiN, r²SCAN+rVV10 bound molecules more strongly by 0.42 eV on average (44%, in 38 cases), and atoms and radicals by 0.45 eV (12%, in 17). rev-vdW-DF2 did so by 21% and 13%. In 70 random cases, two searches that were at least as thorough as this one differed by over 0.05 eV in five (by up to 1.2 eV, or about 50%), and in a sixth only one of them found a minimum with the molecule whole. So a lower structure is missed in a few per cent or more. In 25 cases, 1.3 to 2 times the area moved the energy by 0.02 eV on average (1%), and 0.19 at most. On ten metallic faces two more held layers moved CO's and O's energies by 0.06 eV on average (2%), and by 0.13 at most. ", "notes": ["Real cubic TaN has vacancies. This perfect, thin slab distorts, which lifts one top N in four and lowers the energy by about 0.17 eV for each top Ta. That pattern is this cell's, not a measured one, and an adsorbate can change it.", "The energies here count from a higher, metastable form."], "doubts": ["Some of these results are doubtful; see the notes after them."], "adsorption_energy_eV": {"r²SCAN+rVV10": -5.18, "rev-vdW-DF2": -4.62, "vdW-DF2": null}, "why_null": {"vdW-DF2": "It didn't keep this form in that functional. It is split into I2Si (bonded to the surface's N and Ta) and 2 × I (bonded to the surface's Ta). Within the adsorbate 2 I–Si bonds opened."}, "agreement": "The 2 functionals agree on the sign. They span 0.56 eV, or 11% of r²SCAN+rVV10's value.", "lower_product_from_another_start": {"about": "So in r²SCAN+rVV10 the whole adsorbate is at best metastable. The barrier to this wasn't calculated and may be high, and other products may lie lower.", "binding": "It is split into I2Si (bonded to the surface's Ta) and 2 × I (bonded to the surface's Ta). Within the adsorbate 2 I–Si bonds opened.", "energy_from_the_same_zero_eV": {"r²SCAN+rVV10": -5.56, "rev-vdW-DF2": -5.16, "vdW-DF2": -4.65}}, "in_r²SCAN+rVV10": {"geometry": {"about": "A bond here is a distance within 0.4 Å of the sum of two covalent radii, or 0.3 Å with H.", "binding": "4 of its I are each bonded to 1 Ta of the surface; its Si is bonded to 1 N of the surface.", "bonds_to_the_surface": {"adsorbate I (which had bonds to 1 Si) to surface Ta (which had 5 N among its neighbours)": {"ang": [2.9, 2.9, 2.9, 2.9], "bond_index_ICOBI": [0.52, 0.52, 0.51, 0.51]}, "adsorbate Si (which had bonds to 4 I) to surface N (which had bonds to 5 Ta)": {"ang": [1.82], "bond_index_ICOBI": [0.81]}}, "height_of_its_lowest_I_over_the_outermost_N_ang": 2.12, "its_most_changed_bonds_free_and_adsorbed_ang": {"I–Si": [[2.438, 2.96], [2.438, 2.959], [2.438, 2.949], [2.438, 2.948]]}, "largest_move_in_the_slab_but_for_H_ang": {"N": 0.43}, "shortest_distance_to_its_periodic_images_ang": 8.16}, "parts_of_the_energy_eV": {"straining_the_slab": 1.08, "straining_the_adsorbate": 4.62, "joining_the_two_in_those_shapes": -10.88}, "rVV10's_term_within_the_whole_eV": -0.97, "bader_charges_e": {"net_on_the_adsorbate's_atoms": -0.86, "at_its_closest_bonds_before_and_after": {"adsorbate I (which had bonds to 1 Si)": [-0.51, -0.51], "surface Ta (which had 5 N among its neighbours)": [1.81, 1.79], "adsorbate Si (which had bonds to 4 I)": [2.04, 1.19], "surface N (which had bonds to 5 Ta)": [-1.67, -1.91]}}, "dipole_of_the_free_adsorbate_debye": 0.02, "work_function_clean_and_covered_eV": [3.35, 4.34], "d_band_centre_of_the_clean_site_from_the_fermi_level_eV": {"Ta": 0.54}, "vibrations": {"about": "Harmonic and unscaled. The slab is fixed but for atoms bonded to the adsorbate (unless 6.5 or more times as heavy as their partner), so some modes are partly the slab's. The zero-point change is with all of it fixed. The adsorbed list has only modes with over 12% of their kinetic energy on the adsorbate, so it may lack the Si–N stretching against the surface, in which mostly the slab's lighter atom moves. Modes against the surface are rough, and those under 100 cm⁻¹ aren't listed.", "free_per_cm": [404, 402, 402, 168], "adsorbed_per_cm": [693, 278, 208, 207, 151, 139, 128, 126, 117, 100], "change_of_zero_point_energy_on_adsorption_eV": -0.01}, "structure": {"about": "In Å, from the slab's nearest atom, with z along the outward normal.", "cell_ang": [[12.409, 0.0, 0.0], [0.0, 12.409, 0.0], [0.0, 0.0, 26.0]], "adsorbate": ["Si 0.01 0.00 1.83", "I -2.10 -2.08 1.78", "I 2.14 -2.03 1.78", "I -2.10 2.07 1.78", "I 2.14 2.03 1.79"], "nearest_atoms_of_the_slab": ["N 0.00 0.00 0.00", "Ta -1.45 1.46 -0.97", "Ta -1.45 -1.46 -0.97", "Ta 1.44 1.45 -0.97", "Ta 1.44 -1.44 -0.97", "N 3.10 -3.12 -1.09", "N 3.09 3.12 -1.09", "N -3.11 -3.12 -1.11", "N -3.11 3.12 -1.11", "N 0.01 -3.13 -0.90", "N 0.01 3.13 -0.90", "N 3.12 0.00 -1.04", "N -3.17 0.00 -1.01"]}}, "as_the_other_functionals_relaxed_it": {"rev-vdW-DF2": {"lattice_longer_by_percent": 0.4, "bond_from_its_I_to_Ta_ang": 2.9}}, "orbital_levels_from_the_vacuum_eV": {"about": "An empty level within 1.2 eV of the vacuum is left out.", "r²SCAN+rVV10": {"free_adsorbate": {"highest_filled": -6.88, "lowest_empty": -3.25}}}, "notes_on_the_results": {"doubts": ["It counts as whole, but has 4 I–Si bonds stretched by over 18%, and so has gone part of the way to a reaction."]}, "runs_below": "They are those on the slab with its adsorbate, and any that ran out of memory. The references' had like inputs, and are left out with their warnings. The first steps were stopped after six on purpose, which the DFT code can call a failure.", "run_times": ["run in the DFT code that needed more memory, 16 runs: 126 to 386 s each on 8 vCPUs (AMD EPYC, Intel Xeon).", "relaxations with a learned potential, and not DFT (101 atoms): 34 s on one shared H100.", "search for poses with the learned potential PET-MAD-S 1.6.0 and D3 (101 atoms): 893 s on 16 vCPUs (AMD EPYC).", "r²SCAN+rVV10 first steps from several poses in the DFT code, 4 runs (101 atoms): 1,532 to 5,301 s each on 16 vCPUs (Intel Xeon).", "r²SCAN+rVV10 relaxation, 2 runs (101 atoms): 694 to 1,097 s each on 16 vCPUs (Intel Xeon).", "r²SCAN+rVV10 forces at displaced structures, for vibrations, in the DFT code (101 atoms): 16,218 s on 16 vCPUs (Intel Xeon).", "r²SCAN+rVV10 single point, 2 runs (101 atoms): 402 to 788 s each on 16 vCPUs (AMD EPYC).", "rev-vdW-DF2 relaxation, 2 runs (101 atoms): 524 to 537 s each on 16 vCPUs (Intel Xeon).", "rev-vdW-DF2 single point, 2 runs (101 atoms): 154 to 157 s each on 16 vCPUs (Intel Xeon).", "vdW-DF2 relaxation, 2 runs (101 atoms): 691 to 782 s each on 16 vCPUs (AMD EPYC, Intel Xeon).", "vdW-DF2 single point, 2 runs (101 atoms): 261 to 281 s each on 16 vCPUs (Intel Xeon)."]}